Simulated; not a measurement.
{"formula": "Ni8Si2Sb", "space_group": "C2/m", "property": "Mössbauer parameters", "of": {"nucleus": "121Sb"}, "method": {"name": "r²SCAN", "program": "dft", "known_error": "In our tests its isomer shifts missed 16 measured ones by 0.5 mm/s on average, and its quadrupole couplings missed 83 measured ones of various elements, three of them Sb's, by 10% in the median."}, "notes": ["The parameters are for atoms at rest. Velocities are for the γ ray of 37.13 keV. The coupling is eQVzz, for the ground level's tabulated quadrupole moment Q of −543 mb (Stone, IAEA, INDC(NDS)-0833, 2021).", "The isomer shift is against InSb, from the density at the nucleus by a straight line that is fitted to the measured shifts of 16 sites. In our tests that line put InSb itself at +0.47 mm/s, and not at zero. How well it ranks similar crystals hasn't been tested.", "Spin–orbit coupling is left out, which can move the gradients at and beside Sb. In our tests it moved some heavy elements' by next to nothing, and Bi's in Bi₂Se₃ by over half."], "structure": {"cell": {"a": 6.257, "b": 11.976, "c": 4.333, "beta": 128.17}, "sites": [["Ni", "4g", 0, 0.1223, 0], ["Ni", "4i", 0.4158, 0, 0.1733], ["Ni", "8j", 0.2391, 0.3154, 0.2483], ["Si", "4h", 0, 0.3384, 0.5], ["Sb", "2c", 0, 0, 0.5]], "relaxed_in": "r²SCAN", "starting_structure": "a calculated one from the Alexandria database"}, "values": {"sites": {"Sb": {"isomer_shift_mm_per_s": 2.99, "quadrupole_coupling_mm_per_s": -7.53, "Vzz_1e21_V_per_m2": 17.2, "asymmetry": 0.42, "Vzz_axis": "at 82° to its shortest bond (to Ni)"}}}, "ground_state": {"method": "r²SCAN", "program": "dft", "energy_above_hull_meV_per_atom": 76, "magnetic_order": "none"}, "notes_on_the_results": {"notes": ["By Löwdin's projections, Sb's valence shell holds 1.57 s and 3.64 p electrons, of which the p orbital along the axis of Vzz holds 1.15 electrons, and the two across it 1.24 each on average. These counts move charge from anions to cations, so they compare only between sites with like neighbours, and to about 0.03 electron. In our tests an imbalance of under 0.2 electron followed the gradient poorly. In a few test crystals an s electron was worth about −19 mm/s of shift, and a p electron +1."]}, "run_times": {"this_property": ["r²SCAN single point with electric field gradients, 2 runs (11 atoms): 12 s (720 k-points) and 37 s (1,440 k-points) on 16 vCPUs.", "r²SCAN single point (11 atoms, 720 k-points): 39 s on 16 vCPUs (Intel Xeon).", "Together these used 23 vCPU-minutes."]}}